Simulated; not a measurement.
{"formula": "Ba2CoNpO6", "space_group": "Fm-3m", "property": "magnetic ground state among collinear orders", "method": {"name": "r²SCAN+U (U = 2.3 eV on Co)", "program": "dft", "known_error": "On oxides and halides with a U in our tests, it told rightly whether a magnet has a net moment or is an antiferromagnet in 158 of 184, missed measured ordered moments by 0.3 μB on average, and gave an order to 10 of 11 that really have none."}, "notes": ["The moments are spins alone, and a site's is that within a sphere whose radius is about 0.4 of its atom's shortest bond.", "The values with spin–orbit coupling rest on a further run, with no atom moved and the spins started along c. All the others leave it out. A small change in an actinide's spin doesn't show that the coupling matters little.", "A partly filled 5f shell has several states in r²SCAN, and a calculation can end in one that is up to 0.1 eV per atom above the lowest, with another gap and another ranking of the magnetic orders.", "The moments on neptunium are the spins alone, without the orbital moment, which opposes the spin and is usually as large or larger. The real moments on neptunium, and their order, may be quite different, or they may vanish.", "The fillings of the 5f orbitals in these states weren't compared, so some of the difference between them may not be a coupling of the spins.", "r²SCAN puts the filled 5f levels of neptunium too high and the empty ones too low, so the real gap may be much wider than r²SCAN's, as it was by 1.5 to 2 eV in our tests of three dioxides.", "With spin–orbit coupling a gap in r²SCAN+U is usually too narrow, so it needn't be nearer the real one than the gap without."], "caution": "Some of these results are doubtful; see the notes after them.", "structure": {"cell": {"a": 8.347}, "sites": [["Ba", "8c", 0.25, 0.25, 0.25], ["Co", "4a", 0, 0, 0], ["Np", "4b", 0.5, 0.5, 0.5], ["O", "24e", 0.2523, 0, 0]], "relaxed_in": "r²SCAN+U (U = 2.3 eV on Co)", "starting_structure": "a calculated one from the Alexandria database"}, "values": {"magnetic_order": "ferromagnetic", "kind_of_order_is_decided_in_this_method": true, "net_moment_μB_per_formula_unit": 4.0, "magnetisation_T": 0.32, "site_moments_μB": {"Co": 2.57, "Np": 1.15}, "with_spin_orbit": {"sizes_of_spin_moments_μB": {"Co": 2.57, "Np": 1.07}, "net_spin_moment_μB_per_formula_unit": 3.94}, "without_it_on_the_same_k_points": {"sizes_of_spin_moments_μB": {"Co": 2.57, "Np": 1.15}, "net_spin_moment_μB_per_formula_unit": 4.0}, "list_of_orders": [{"order": "parallel spins", "energy_meV_per_magnetic_atom": 0}, {"order": "spins opposed in 1/6 of the Co–Np pairs at 4.17 Å", "energy_meV_per_magnetic_atom": 13.4}, {"order": "spins opposed in 1/3 of the Co–Np pairs at 4.17 Å", "energy_meV_per_magnetic_atom": 24}, {"order": "spins opposed in half of the Co–Np pairs at 4.17 Å", "energy_meV_per_magnetic_atom": 41}]}, "ground_state": {"method": "r²SCAN+U", "program": "dft", "energy_above_hull_meV_per_atom": 0}, "notes_on_the_results": {"notes": ["By their coarse meshes of k-points, the list's energies can be several meV off.", "The pairs that O bridges at over 140° are Co–O–Np at 4.17 Å (180°).", "This is the lowest state found from seven collinear starts. The list's distances and energies, per Co or Np atom, are from rougher runs with fewer k-points, on the structure relaxed from parallel spins. With the two compared states relaxed and with the full k-points, the best other state of short period (spins opposed in 1/3 of the pairs at 4.17 Å) lies 24 meV per Co or Np atom higher. An order that turns over less often, as with two layers up and two down, or unevenly, as with one spin in four, lies closer to parallel spins, at +13.4 meV per Co or Np atom in the rougher runs, but isn't counted as the best other state. The list leaves out further states, from +50 up.", "The electrons with a U may settle in several states, and this is the lowest that a search found in this cell. The orbitals with a U have less symmetry than the starting structure, and the atoms were free to follow. A run that starts from free atoms' orbitals, with high parallel spins, ends instead in a metal. That lies 104 meV per atom above the lowest state that a search of the orbitals finds, with both on a starting guess that a learned potential had relaxed and DFT hadn't."]}}